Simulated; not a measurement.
{"formula": "Ba3In2(PO4)4", "space_group": "P2_1/c", "property": "large polarons", "method": {"name": "r²SCAN, by Fröhlich's model and Feynman's solution of it, from the band masses, the Born charges and the vibrations at Γ", "program": "dft", "known_error": "In our tests on six simple semiconductors and halides, the electrons' coupling lay within 20% of the value that follows from measurements in five (listed by Devreese, arXiv:cond-mat/0004497) and was half of it in CuCl (whose measured phonon we took from memory), and holes, edges of d or f bands and compounds of Pb, Bi or Po weren't tested."}, "notes": ["Spin–orbit coupling is left out. Where an edge is made of the levels of In, other than s levels, it can change that carrier's mass severalfold, and the other values change with the mass.", "Masses are in electron masses, at the polar phonons' energy from each band edge, and α is the Fröhlich coupling. The model leaves out short-range forces, which can trap a carrier whatever its α.", "The remaining notes are on the crystal's structure and ground state.", "The gap in r²SCAN is typically 20 to 30% too narrow, by our tests."], "caution": "Some of these results are doubtful; see the notes after them.", "values": {"electron_frohlich_coupling": 3.27, "electron_polaron_binding_meV": 153, "electron_polaron_mass_m_e": 1.0, "hole_frohlich_coupling": 13.1, "hole_polaron_binding_meV": null, "hole_polaron_mass_m_e": null, "mean_longitudinal_polar_phonon_meV": 45}, "structure": {"cell": {"a": 8.781, "b": 9.673, "c": 9.177, "beta": 114.71}, "sites": [["Ba", "2a", 0, 0, 0], ["Ba", "4e", 0.2705, 0.1823, 0.4373], ["In", "4e", 0.2593, 0.6292, 0.2601], ["P", "4e", 0.0432, 0.6308, 0.8623], ["P", "4e", 0.4157, 0.5855, 0.679], ["O", "4e", 0.0356, -0.0085, 0.7193], ["O", "4e", 0.0849, 0.7039, 0.733], ["O", "4e", 0.081, 0.221, 0.6046], ["O", "4e", 0.2019, 0.5918, 0.0118], ["O", "4e", 0.2942, 0.623, 0.5063], ["O", "4e", 0.341, 0.0366, 0.232], ["O", "4e", 0.4068, 0.0554, 0.8098], ["O", "4e", 0.4396, 0.7131, 0.7908]], "relaxed_in": "r²SCAN", "starting_structure": "a calculated one from the Materials Project"}, "ground_state": {"method": "r²SCAN", "program": "dft", "energy_above_hull_meV_per_atom": 0, "magnetic_order": "none"}, "notes_on_the_results": {"notes": ["ε∞ is 2.94 and ε₀ is 10.2, and 1/ε∞ − 1/ε₀, as a mean over directions, is 0.241. The longitudinal polar modes that screen most lie between 17 and 140 meV. One mean stands for them only roughly.", "Electrons, at Γ: the conductivity mass is 0.52, and α uses ⟨√m⟩² = 0.52. Summed over the polar modes, α is 3.27, and with a mean phonon of 45 meV the length √(ħ/2mω) is 12.8 Å. The polaron is bound by 153 meV, and its mass is 1.0.", "Holes, at Γ: the conductivity mass is 7.4, and α uses ⟨√m⟩² = 8.3. Summed over the polar modes, α is 13.07, and with a mean phonon of 45 meV the length √(ħ/2mω) is 3.2 Å. The polaron is bound by 942 meV, and its mass is 3900. The polaron's binding and mass count as no value, since so strongly coupled a carrier may well trap itself and hop, which a large polaron's model doesn't describe."]}, "run_times": {"this_property": ["r²SCAN DFPT Γ-point phonons, permittivity and Born charges with their ground state (50 atoms, 16 k-points, further k-points of its own for the field's response): 3.4 min on 16 vCPUs (AMD EPYC).", "r²SCAN single point with band energies (50 atoms, 16 k-points, bands at 105 k-points): 72 s on 16 vCPUs (AMD EPYC).", "Together these used 74 vCPU-minutes."]}}